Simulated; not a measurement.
{"formula": "Mo3Ru", "space_group": "Pm-3n", "property": "optical response and colour of a metal", "method": {"name": "r²SCAN", "program": "dft", "known_error": "In our tests on 21 metals, its reflectance near 633 nm missed the measured one by 4 percentage points in the median, but by 19 to 28 in copper, TiN and AuAl₂, and in an earlier test by 38 in VN."}, "notes": ["The spectrum is that of independent particles, without local fields or spin–orbit coupling. The free electrons' damping isn't calculated, but taken as 0.1 eV. The transitions between bands are smeared by 0.1 eV, and their lifetimes, which would smooth peaks and dips, are left out.", "A reflectance is a flat surface's at normal incidence, and the colour is that of its mirror reflection in daylight. They and ε are means over polarisations. The film is free-standing and has that mean ε, and the sunlight is AM1.5G. The sphere is far smaller than the wavelength, and a value for a range is a mean over photon energy.", "The lowest plasmon is taken as the first energy at which ε₁ rises through zero with an ε₂ under 2, or under 5 if that zero is sharp. The strongest peak of energy loss can lie far higher. Over 8 eV ε₁ often grazes zero, so the plasmon can be many eV wide, and another zero could have counted. Its energy hasn't been tested against measurement."], "values": {"unscreened_plasma_energy_of_free_electrons_eV": 5.07, "lowest_plasmon_eV": 11.26, "interband_onset_eV": null, "reflectance_percent": {"450 nm": 65, "550 nm": 67, "633 nm": 69, "650 nm": 69}, "permittivity_at_633_nm": {"ε1": -12, "ε2": 38}, "interband_ε2": {"0.5 eV": 190, "0.75 eV": 123, "1 eV": 66, "1.25 eV": 51, "1.5 eV": 48, "2 eV": 37, "3 eV": 25, "5 eV": 15}, "plasmonic_quality_−ε1/ε2_at_633_nm": 0.31, "colour_CIELAB": {"L*": 86, "a*": 0, "b*": 2, "C*": 2}, "sunlight_absorbed_by_an_opaque_piece_percent": 28, "daylight_through_a_10_nm_film_percent": 11, "absorption_of_a_small_sphere_in_water_um2_per_um3": {"400 to 700 nm": 8.3, "700 to 1350 nm": 2.6}, "mean_interband_ε2_from_800_to_2500_nm": 86}, "structure": {"cell": {"a": 4.957}, "sites": [["Mo", "6c", 0.25, 0, 0.5], ["Ru", "2a", 0, 0, 0]], "relaxed_in": "r²SCAN", "starting_structure": "a calculated one from the Alexandria database"}, "ground_state": {"method": "r²SCAN", "program": "dft", "energy_above_hull_meV_per_atom": 72, "magnetic_order": "none"}, "notes_on_the_results": {"notes": ["With the transitions between bands, the lowest plasmon lies at 11.26 eV, where the mean ε₁ rises through zero and ε₂, with the free electrons' part, is 1.1.", "Up to 8 eV, the mean ε₂ of the transitions between bands has a local peak of 21 at 4.4 eV. It is already over 1 at 0.3 eV, the lowest energy that is looked at, so no onset is given. A clear window, in which it stays under 1 just above the plasmon, is looked for only where the plasmon lies under 5 eV.", "Between 0.5 and 5 eV, a small sphere of it in water absorbs with its most prominent peak at 3.96 eV, where its cross-section for each volume is 27 μm² per μm³ and ε is −4.0 + 16i. The sphere's plasmon needs ε₁ near −3.5 and a small ε₂."]}, "run_times": {"this_property": ["r²SCAN single point with independent-particle optics (8 atoms, 500 k-points, 138 bands, k·p interpolation between the k-points): 73 s on 4 vCPUs (Intel Xeon)."]}}